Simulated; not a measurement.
{"subject": "a clean grain boundary", "material": "Ta (bcc)", "boundary": "Σ5 (110)/(7-10)[001] asymmetric tilt boundary", "method": "Plane-wave PAW DFT in our DFT code, at 0 K, without vibrations or spin–orbit coupling. The cell is a periodic bicrystal of 56 atoms, with two equivalent boundaries about 13 Å apart. r²SCAN relaxed its atoms (to 0.01 eV/Å, from a shaken start in place of the program's test for saddles) and its third vector, with the other two held at r²SCAN's bulk lattice. The boundary's energy is the bicrystal's excess over the perfect crystal, on the same k-points in the plane. The work of separation is the energy to part one boundary into two faces in the same repeat, so it has no plastic work and no larger reconstruction. The faces are as the cut leaves them, and may keep part of the boundary. r²SCAN relaxed the faces on a coarser mesh, and their energy is on the bicrystal's. The values in PBEsol and RPBE are single points on r²SCAN's structures, scaled evenly to each method's own bulk volume. The bicrystal's mesh has 88 k-points, a Gaussian smearing of 0.15 eV is extrapolated to none, and the smooth cutoff's middle is 450 eV in r²SCAN, 450 eV in PBEsol and 450 eV in RPBE. The search for lower electronic states was on for these energies.", "search": "Potentials only proposed the structures. 1,172 trials, many with annealing, varied the grains' slide and the boundary's number of atoms, in repeats of up to 2 coincidence cells. Most ran on the learned potential NEP89, and the learned potential PET-MAD ranked the best. The first two searches, which were independent, ended on the same energy. r²SCAN relaxed 5 candidates, and this is the lowest that ended soundly, or the simplest within 0.003 J/m² plus 0.7% of it. The cut is the weakest that the potential found among 39 flat and wavy ones, with the two weakest compared in r²SCAN.", "lab_check": "This sort missed its lab check, of clean boundaries in metals. The median of three of our higher-energy boundaries stood for a polycrystal. The energies were measured hot, and ours are at 0 K. Works of separation are unchecked.", "our_tests": "These are of samples from all our crystals. Of 62 boundaries searched again, about three times as long and from other seeds, 4 fell by 3 to 5% in energy and no other by over 1%. In 30, grains 1.7 times as thick changed the energy by 1.3% on average (at most 6.5%), and the excess volume by 0.03 Å (10% of its mean). Relaxing 13 again, with no symmetry and the program's own tolerances and test for saddles, left 12 within 0.5%, while one grain of the other transformed. On six, VASP's r²SCAN was within 3% of our DFT code's in the work of separation, and in the energy within 4%, or 0.003 J/m² for a twin of 0.02.", "doubts": ["Some of these results are doubtful; see the notes after them."], "geometry": {"disorientation_deg": 36.9, "lower_grain's_directions": {"x": "[001]", "y": "[1-10]"}, "r²SCAN_lattice_constants_A": [3.305, 3.305, 3.305], "in_series": ["the misorientation of the (310) twin, on other planes through [001], at 26.6° (the plane's inclination to (310))"]}, "boundary_energy_J_m2": {"r²SCAN": 1.59, "PBEsol": 1.602, "RPBE": 1.459}, "work_of_separation_J_m2": {"r²SCAN": 3.74, "PBEsol": 3.85, "RPBE": 3.18}, "agreement": "The methods agree on the sign of the boundary's energy, and span 9% of r²SCAN's value. The methods agree on the sign of the work of separation, and span 18% of r²SCAN's value.", "r²SCAN_plain_faces": {"about": "r²SCAN relaxed the perfect crystal's slab, 14 Å thick or more and in its smallest repeat, at the flat cut on this plane that the potential found weakest. Where the grains' planes differ, it's the mean of their two slabs. The work to those faces is the work of that cleaving less the boundary's energy.", "work_of_cleaving_the_perfect_crystal_J_m2": 5.34, "work_of_separation_to_those_faces_J_m2": 3.75}, "r²SCAN_form": {"about": "A bond joins atoms within 3.99 Å. An atom is disturbed if its nearest shells, of twelve or more atoms, lie, as a root mean square, over a tenth of the shortest bond from their places in either grain. A hole's radius is the distance from its middle to the nearest nucleus. Counts are for one boundary.", "excess_volume_A3_per_A2": 0.21, "repeat_in_coincidence_cells": 1, "repeat's_area_A2": 38.6, "the_boundary's_plane_is": "no mirror or glide plane", "disturbed_atoms_per_nm2": 28.5, "net_bonds_missing_per_nm2": 10.4, "bonds_cut_in_separation_per_nm2": 44.0, "shortest_distances_A": {"bicrystal": {"Ta–Ta": 2.64}, "bulk": {"Ta–Ta": 2.86}}, "roomiest_hole's_radius_A": {"bicrystal": 2.26, "bulk": 1.85}}, "r²SCAN_sites": {"about": "The 12 most disturbed of the boundary's unlike sites, and then the bulk's.", "columns": ["element", "height_over_the_boundary_A", "in_each_repeat", "bonds", "shortest_bond_A", "mean_bond_A", "voronoi_volume_A3", "bader_charge_e"], "rows": [["Ta", 1.03, 1, 13, 2.75, 3.09, 19.1, -0.15], ["Ta", -0.58, 1, 16, 2.87, 3.24, 20.4, 0.22], ["Ta", 0.75, 1, 12, 2.72, 2.97, 17.5, -0.37], ["Ta", -1.33, 1, 12, 2.64, 3.02, 18.1, -0.36], ["Ta", -1.31, 1, 13, 2.73, 3.01, 18.0, -0.07], ["Ta", -1.19, 1, 14, 2.83, 3.13, 18.7, 0.02], ["Ta", -1.27, 1, 12, 2.72, 3.01, 19.3, 0.05], ["Ta", 1.31, 1, 14, 2.64, 3.19, 20.3, 0.12], ["Ta", 2.38, 1, 13, 2.77, 3.04, 18.5, 0.03], ["Ta", 2.86, 1, 13, 2.75, 3.0, 17.7, -0.03], ["Ta", 1.75, 1, 14, 2.75, 3.08, 18.5, 0.08], ["Ta", -3.34, 1, 14, 2.86, 3.09, 19.1, 0.17], ["Ta", "bulk", null, 14, 2.86, 3.05, 18.0, 0.0]]}, "r²SCAN_other_forms": [{"repeat_in_coincidence_cells": 1, "boundary_energy_J_m2": 1.592, "excess_volume_A3_per_A2": 0.21}, {"repeat_in_coincidence_cells": 2, "boundary_energy_J_m2": 1.805, "excess_volume_A3_per_A2": 0.25}], "r²SCAN_structure": {"about": "The relaxed bicrystal, in Cartesian Å. One boundary lies at z = 13.29, and the other at about 4.", "cell": [[3.305, 0.0, 0.0], [-1.652, 11.684, 0.0], [-1.652, 1.016, 26.587]], "atoms": ["Ta 0.83 0.17 0.24", "Ta -0.83 8.58 0.79", "Ta 2.48 5.37 1.10", "Ta 2.48 2.13 1.58", "Ta 0.83 10.34 2.21", "Ta 0.83 7.20 2.64", "Ta 0.83 4.15 2.93", "Ta 0.83 0.62 3.21", "Ta -0.83 9.30 4.53", "Ta -0.83 4.76 5.14", "Ta 0.83 2.44 5.23", "Ta 0.83 11.58 5.26", "Ta 0.83 7.07 5.28", "Ta 0.83 9.35 7.29", "Ta 0.83 4.66 7.47", "Ta -0.83 7.03 7.47", "Ta -0.83 11.71 7.49", "Ta 2.48 2.34 7.55", "Ta -0.83 9.35 9.70", "Ta 0.83 11.66 9.76", "Ta -0.83 4.66 9.78", "Ta 0.83 7.03 9.78", "Ta 0.83 2.33 9.95", "Ta 0.83 4.61 11.97", "Ta -0.83 11.78 11.99", "Ta 0.83 9.25 12.02", "Ta -0.83 6.92 12.11", "Ta -0.83 2.38 12.72", "Ta 0.83 11.07 14.04", "Ta 0.83 7.53 14.32", "Ta 0.83 4.48 14.60", "Ta 0.83 1.34 15.04", "Ta -0.83 9.56 15.67", "Ta -0.83 6.31 16.15", "Ta -0.83 3.10 16.46", "Ta -2.48 11.51 17.01", "Ta 0.83 8.22 17.51", "Ta 0.83 4.91 17.93", "Ta 0.83 1.69 18.36", "Ta -0.83 10.10 18.90", "Ta -0.83 6.80 19.37", "Ta -0.83 3.54 19.80", "Ta -2.48 11.97 20.26", "Ta 0.83 8.69 20.76", "Ta 0.83 5.40 21.23", "Ta 0.83 2.13 21.68", "Ta -0.83 10.57 22.15", "Ta -0.83 7.30 22.61", "Ta -0.83 4.01 23.07", "Ta -2.48 12.42 23.57", "Ta -2.48 9.16 24.03", "Ta 0.83 5.90 24.46", "Ta 0.83 2.60 24.93", "Ta -0.83 11.01 25.48", "Ta -0.83 7.79 25.91", "Ta -0.83 4.48 26.33"]}, "notes_on_the_results": {"doubts": ["The grains are distorted even in their middles (an atom's neighbours lie up to 0.25 Å from their places), so the two boundaries interact. ", "Its other forms may differ from it only in their grains' thickness."]}, "run_times": ["search for the boundary's low forms, on the learned potential NEP89 (in LAMMPS) and the learned potential PET-MAD, 2 runs: 308 to 412 s each on 16 vCPUs (Intel Xeon).", "r²SCAN relaxation of the bulk, in our DFT code (1 atoms): 16 s on 16 vCPUs (AMD EPYC).", "r²SCAN relaxation of one form of the boundary, with single points of it and of the perfect crystal, in our DFT code, 4 runs (56 to 62 atoms): 548 to 1,509 s each on 16 vCPUs (Intel Xeon, Intel Xeon 6975P-C).", "r²SCAN relaxation of one form of the boundary, with single points of it and of the perfect crystal, in our DFT code (132 atoms): 1,507 s on 32 vCPUs (Intel Xeon).", "r²SCAN single points of the bicrystal and the perfect crystal, in our DFT code, 2 runs (56 to 62 atoms): 3,487 to 4,259 s each on 16 vCPUs (Intel Xeon).", "search for the weakest cut, on the learned potential PET-MAD (56 atoms): 55 s on 16 vCPUs (AMD EPYC).", "r²SCAN relaxation and single point of the cleaved cell, in our DFT code, 3 runs (30 to 56 atoms): 779 to 3,064 s each on 16 vCPUs (AMD EPYC, Intel Xeon).", "PBEsol relaxation of the bulk, in our DFT code (1 atoms): 15 s on 16 vCPUs (AMD EPYC).", "PBEsol single points of the bicrystal and the perfect crystal, in our DFT code (56 atoms): 1,922 s on 16 vCPUs (Intel Xeon).", "PBEsol single point of the cleaved cell, in our DFT code (56 atoms): 730 s on 16 vCPUs (AMD EPYC).", "RPBE relaxation of the bulk, in our DFT code (1 atoms): 19 s on 16 vCPUs (AMD EPYC).", "RPBE single points of the bicrystal and the perfect crystal, in our DFT code (56 atoms): 1,677 s on 16 vCPUs (Intel Xeon).", "RPBE single point of the cleaved cell, in our DFT code (56 atoms): 1,633 s on 16 vCPUs (Intel Xeon).", "r²SCAN single points of the bicrystal and the perfect crystal, in our DFT code (132 atoms): 5,072 s on 32 vCPUs (Intel Xeon).", "search for the perfect crystal's weakest flat cut, on the learned potential PET-MAD (6 atoms): 23 s on 8 vCPUs (AMD EPYC).", "r²SCAN relaxation and single point of the cleaved cell, in our DFT code (6 atoms): 126 s on 8 vCPUs (Intel Xeon)."]}